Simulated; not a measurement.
{"formula": "Ba2Ag2USe5", "space_group": "C2/m", "property": "refractive index and optical absorption", "method": {"name": "r²SCAN+rVV10 by independent particles, moved to HSE06's gap, without excitons, local fields, phonons or spin–orbit coupling", "program": "dft", "known_error": "We have no test on magnets, and in our tests on 54 other crystals with direct gaps over 1.2 eV, it missed the refractive index measured below the gap by 3% on average."}, "notes": ["Spin–orbit coupling, which is left out, splits a partly filled f shell, and may change the gap and this spectrum markedly.", "The onsets share the error of HSE06's gap. We have no test on such magnets, and in our tests on four magnetic dioxides of actinides HSE06 missed the measured gap by 0.3 eV on average.", "The remaining notes are on the crystal's structure and ground state.", "A partly filled 5f shell has several states in r²SCAN, and a calculation can end in one that is up to 0.1 eV per atom above the lowest, with another gap and another ranking of the magnetic orders.", "The ground state's moments on uranium are the spins alone, without the orbital moments that spin–orbit coupling brings. The real moments on uranium, and their order, may be quite different, or they may vanish.", "r²SCAN puts the filled 5f levels of uranium too high and the empty ones too low, so the real gap may be much wider than r²SCAN's.", "r²SCAN+rVV10 can choose the wrong magnetic order, or give one to a crystal that really has none."], "caution": "Some of these results are doubtful; see the notes after them.", "values": {"refractive_index_at_long_wavelengths": 2.48, "electronic_permittivity": 6.17, "refractive_index_at_589_nm": 2.7, "refractive_index_at_589_nm_by_polarisation": {"at 9° from a": 2.63, "at 49° from c": 2.72, "at 33° from b": 2.75}, "birefringence_at_long_wavelengths": 0.069, "birefringence_at_589_nm": 0.12, "abbe_number": null, "onset_of_direct_absorption_at_1_per_μm_eV": 2.23, "onset_above_band_gap_eV": 0.38, "onset_of_direct_absorption_at_10_per_μm_eV": 2.94, "direct_absorption_at_589_nm_per_μm": 0, "efficiency_of_an_ideal_solar_cell_0.5_μm_thick_by_direct_absorption_percent": 12.3}, "structure": {"cell": {"a": 14.313, "b": 4.352, "c": 10.267, "beta": 118.58}, "sites": [["Ag", "4i", 0.4264, 0, 0.6891], ["Ba", "4i", 0.1654, 0, 0.7219], ["U", "2a", 0, 0, 0], ["Se", "2d", 0, 0.5, 0.5], ["Se", "4i", 0.1681, 0, 0.2924], ["Se", "4i", 0.3867, 0, 0.0561]], "relaxed_in": "r²SCAN+rVV10", "starting_structure": "a calculated one, made by putting other elements into a structure from the Materials Project or the Crystallography Open Database and relaxing it with the learned potential PET-OMat"}, "ground_state": {"method": "r²SCAN+rVV10", "program": "dft", "energy_above_hull_meV_per_atom": 0, "magnetic_order": "antiferromagnetic"}, "notes_on_the_results": {"notes": ["Every transition is moved up by 1.21 eV, which makes the least direct gap 2.13 eV, as in HSE06. The band gap in HSE06 is 1.85 eV, and without phonons nothing is absorbed between the two.", "The transition across r²SCAN+rVV10's least direct gap is forbidden or nearly so: its Kane energy 2|p|²/m is under 0.01 eV. The first transition at that point whose mean Kane energy is 1 eV or more lies 2.53 eV higher.", "Some polarisation reaches 1 per μm at 2.17 eV, and each has done so by 2.50 eV. But they don't all reach it at once until 2.74 eV.", "Up to 9 eV, the mean ε₂, smoothed by 0.1 eV, has peaks of 2.6 at 3.0 eV, 8.2 at 6.0 eV and 7.2 at 7.7 eV.", "The mean index rises by 0.2047 from 656 to 486 nm, for an Abbe number of 8.3, which doesn't count, since the crystal absorbs at or near those wavelengths.", "Sunlight (AM1.5G) offers 18.3 mA/cm² above the band gap of 1.85 eV, of which a film 500 nm thick on a mirror, with no reflection at its front, absorbs 8.7 by direct transitions. With only the radiative loss of a perfect absorber with that gap, a film's efficiency would be 12.3%. That is as uncertain as the absorption near the edge.", "The shift exceeds the gap that it corrects, so the strength of the absorption near the edge is uncertain. Where that absorption is strong, the index is uncertain too, even at long wavelengths. In a magnet one shift for all transitions is crude, and those within an ion's own shell, which colour many such crystals, are missing. With uranium, spin–orbit coupling could lower the edge by anything from almost nothing to about 1.2 eV, and no value from this spectrum is corrected for that. If p, d or f levels of uranium form a band edge, spin–orbit coupling mixes them, which can brighten a weak or forbidden transition, though not one that parity forbids, and can shrink the spread between polarisations. r²SCAN+rVV10 misplaces the f levels of uranium, so the transitions from or to them are unreliable."]}, "run_times": {"this_property": ["HSE06 single point with band energies, 2 runs (20 atoms, 18 k-points, bands at 7 k-points, spin-polarised): 20 to 77 min each on 32 vCPUs (Intel Xeon).", "PBEsol+U single point, 2 runs (20 atoms, 8 k-points, spin-polarised): 34 s to 14 min each on 4 vCPUs (Intel Xeon).", "PBEsol+U search for the lowest filling of the orbitals (20 atoms, 8 k-points, spin-polarised, light settings): 9.7 min on 4 vCPUs (Intel Xeon).", "r²SCAN+rVV10 single point with independent-particle optics, with its SCF unconverged, 3 runs (20 atoms, 72 k-points, spin-polarised): from 7.8 min (144 empty bands) to 2.2 h (1 k-point for the optics, 75 empty bands) on 16 vCPUs (Intel Xeon), summing to 2.5 h.", "r²SCAN+rVV10 single point with independent-particle optics (20 atoms, 72 k-points, 144 empty bands, k·p interpolation between the k-points, spin-polarised): 3.3 h on 32 vCPUs (Intel Xeon).", "r²SCAN+rVV10 single point with independent-particle optics (20 atoms, 72 k-points, 1 k-point for the optics, 75 empty bands, spin-polarised): 3.6 h on 16 vCPUs (Intel Xeon).", "Together these used 255 vCPU-hours."]}}